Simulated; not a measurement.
{"step": "I2* → 2 I*", "face": "Al₃Sc(111)", "about": "Part of a network of reactions for the thermal atomic layer deposition of Al3Sc on itself. The slab was cut from the crystal at rev-vdW-DF2's lattice (a = 4.094 Å), and is 7.3 Å thick, with its lowest 50% of atoms held and Al and Sc outermost. In rev-vdW-DF2 it had the lowest surface energy of 9 endings of 5 low-index faces that aren't polar, each in its smallest cell, at chemical potentials midway between those of the film's equilibria with its two neighbouring solids. In rev-vdW-DF2's tests of this slab with Cl, CO and an adatom, a finer k-mesh than the energies' moved an energy of adsorption by up to 0.03 eV (2.3%), a wider cell (where the site was the same) by 0.04 eV (2.8%), and more held layers by 0.11 eV (7.6%), where the percentages are of those energies' mean size.", "method": "Plane-wave PAW DFT in our DFT code. rev-vdW-DF2 made the structures and vibrations, from starts that learned potentials proposed, and r²SCAN+rVV10, optB88-vdW and RPBE are single points on those structures. optB88-vdW is close kin to rev-vdW-DF2, so their agreement shows little, and RPBE has no dispersion, so it binds large fragments too weakly. A star marks what is adsorbed. Each fragment is alone in its cell on a clean face, where a film that grows is crowded and rough. Energies are electronic, with no zero-point energy unless they say so. The slab is Al48Sc16, with its lowest 32 atoms held, in a cell of 1.16 nm² by 25 Å, with a dipole correction. Its k-mesh is 2×2 shifted for structures and 3×3 shifted for energies, which are extrapolated from a Gaussian smearing of 0.2 eV. Each energy had a search for lower electronic states. rev-vdW-DF2's also tested for a magnet, and the other methods have spin only where it found one. Wavenumbers are with the slab held still, so by the reduced mass the stretch of a bond to one of its atoms is too low, by up to about half where that atom is much the lighter. Reactants and products are each at their lowest found, and apart, from runs that aren't among those timed here. Free molecules and solids were relaxed in rev-vdW-DF2 too, in cells and meshes of their own, and each method has one cutoff for them and the slab. Atoms count as bonded within 1.22 times the sum of their covalent radii plus 0.1 Å, and hollows of different stacking aren't told apart.", "search": "The learned potential PET-MAD began 18 scans and 40 guesses with the bonds half made, and refined the lowest, which it also tried at 24 other places. Another learned potential climbed from 32 copies of the lowest tops. DFT tried 2 of the lowest paths, and a lower one may exist. Moves between sites and conformers are taken to be faster than the step. One calculator jumped between all these structures, which is the likely cause of any warning on its trajectory's energy.", "known_errors": ["Against 15 barriers of small molecules on Ru, Rh, Ir and NiAl, derived from measurements (three are those of functionals that match molecular beams, one of them RPBE), the mean absolute error was 0.41 eV (46% of the mean size) in rev-vdW-DF2, 0.50 (55%) in r²SCAN+rVV10, 0.35 (39%) in optB88-vdW and 0.16 (18%) in RPBE. On average rev-vdW-DF2 put the 7 from the gas 0.56 eV (77%) too low, the 5 splittings on the surface 0.29 eV (31%) too low and the 3 recombinations 0.28 eV (22%) too high. In rev-vdW-DF2, 29 differences between them of over 0.2 eV (0.87 on average) were 58% off, and 86% had the right sign. So rev-vdW-DF2 missed our pass mark (0.2 eV and 25%, with differences under 50% off and 85% right in sign). RPBE met it. Trends between faces are barely tested. No measured case had a halogen, a precursor or a large ligand, or was on Mo or a silicide.", "A random 162 steps were searched again on PET-MAD alone, about three times as hard and from another seed. In rev-vdW-DF2 its top was over 0.1 eV lower (about 14% of a typical barrier) in 24, and that much higher in 11. Only 10 of the lower ones were converged saddles that lead to the products, and those were at most 0.5 eV lower.", "As a test of the program alone, VASP made r²SCAN+rVV10 single points on the same structures for 1099 steps of smaller fragments without spin. Its barriers differed from our DFT code's by a mean 0.004 eV (0.6% of their mean size), and by at most 0.03."], "outcome": "On the lowest proposed path DFT found no saddle, and its start relaxed straight to the products. The top is no stationary point: DFT relaxed it with its reacting coordinates held where PET-MAD's path was highest, and with springs on any other bond within the adsorbate that was about to part.", "top_above_the_free_molecule_eV": {"rev-vdW-DF2": -1.72, "r²SCAN+rVV10": -1.76, "optB88-vdW": -1.77, "RPBE": -1.17, "range": "0.60 eV, 37% of their mean size (0.05 eV without RPBE)", "signs": "agree"}, "rates": {"about": "By transition-state theory, at kT/h over the highest in free energy of the top and the two sides, with no tunnelling, diffusion or count of equivalent paths. Where two fragments meet, a constant is per site, and is to be multiplied by both coverages. The adsorbate's atoms vibrate harmonically on a rigid slab, with imaginary modes and those under 50 cm⁻¹ raised to that, which understates the entropy of what is loosely bound.", "°C": [200, 300, 400], "backward": {"rev-vdW-DF2_zero_point_change_to_the_top_eV": 0.0, "rev-vdW-DF2_prefactor_over_the_top_at_300_°C_per_s": "1.7e+12", "log10_rate_constant_per_s": {"rev-vdW-DF2": [-10.8, -6.8, -3.9], "r²SCAN+rVV10": [-12.8, -8.4, -5.3], "optB88-vdW": [-10.5, -6.5, -3.7], "RPBE": [-7.6, -4.1, -1.7], "range": [5.2, 4.3, 3.6], "range_without_RPBE": [2.3, 1.9, 1.6]}}}, "in_rev-vdW-DF2": {"apart": {"I*": "I to 2 Al and 1 Sc"}, "along_the_path": {"top": {"eV_against_the_top_on_the_structures_mesh": 0.0, "parting_I1–I2_Å": 3.18, "bonded": "I to 2 Al and 1 Sc"}, "after": {"eV_against_the_top_on_the_structures_mesh": -1.85, "parting_I1–I2_Å": 3.76, "bonded": "I to 2 Al and 1 Sc (×2)"}}, "at_the_top": {"bonds_to_the_slab_Å": {"I1–Sc(s)": [2.82], "I1–Al(s)": [2.98, 3.04]}, "own_bonds_Å": {"I1–I2": 3.18}, "bader_charge_e": -0.84, "bader_charges_e": {"I1": -0.47, "I2": -0.38}, "work_function_eV": {"clean": 4.43, "with_it": 5.82}, "d_band_centre_of_the_bonded_atoms_when_clean_eV": 1.95, "largest_move_of_a_slab_atom_Å": 0.09, "wavenumbers_cm-1": "5i 5 30 40 73 117", "structure_Å": "I1 0.00 0.00 2.31; I2 1.38 -1.30 4.86; Sc(s) 1.24 -0.77 -0.11; Al(s) -1.72 -0.82 -0.06; Al(s) -0.20 1.81 -0.05"}}, "notes": ["I2* has no energy, as it relaxed to 2 I*.", "No barrier was sought between the gas and its adsorbed state."], "run_times": ["a search for a fragment's poses with the learned potential PET-MAD (66 atoms): 136 s on 16 vCPUs (Intel Xeon).", "a search for a step's saddles with the learned potential PET-MAD (66 atoms): 547 s on 16 vCPUs (AMD EPYC).", "rev-vdW-DF2 search for a saddle and its ends in our DFT code, with the learned potential PET-MAD choosing the steps (66 atoms): 481 s on 16 vCPUs (AMD EPYC).", "rev-vdW-DF2 relaxation of a slab in our DFT code (64 atoms): 17 s on 16 vCPUs (AMD EPYC).", "rev-vdW-DF2 single point on a slab in our DFT code, with a search for lower electronic states, 3 runs (64 to 66 atoms): 14 to 200 s each on 16 vCPUs (AMD EPYC).", "r²SCAN+rVV10 single point on a slab in our DFT code, with a search for lower electronic states, 2 runs (64 to 66 atoms): 59 to 125 s each on 16 vCPUs (AMD EPYC).", "optB88-vdW single point on a slab in our DFT code, with a search for lower electronic states, 2 runs (64 to 66 atoms): 23 to 37 s each on 16 vCPUs (AMD EPYC).", "RPBE single point on a slab in our DFT code, with a search for lower electronic states, 2 runs (64 to 66 atoms): 12 to 29 s each on 16 vCPUs (AMD EPYC, Intel Xeon).", "searches for saddles and their ends with a learned potential, and not DFT (66 atoms): 82 s on one shared H100.", "rev-vdW-DF2 force constants of an adsorbate by finite differences in our DFT code (66 atoms): 139 s on 16 vCPUs (AMD EPYC)."]}